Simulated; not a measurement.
{"material": "amorphous Hf₅₂Al₂₄Zr₂₄ oxide", "family": "amorphous high-κ oxides", "design": {"base": "Hf", "second": "Zr", "second_percent": 24, "third": "Al", "third_percent": 24, "fourth": null, "fourth_percent": 0, "nitrogen": 0}, "nominal_atomic_percent": {"Al": 8.33, "Hf": 18.06, "O": 65.28, "Zr": 8.33}, "method": "One cell of this glass, which learned potentials quenched from the melt and DFT then relaxed. One cell's values scatter about the glass's. Springs kept the hot anions from pairing. So fast a quench leaves more disorder than a real glass has, and the composition may really crystallise or unmix. VASP then calculated the cells in r²SCAN+rVV10 at one k-point, without spin. A cell counts as relaxed if no force is over 0.15 eV/Å. A learned potential proposes how the ions follow a strain or a field, and directions in which it slides are pinned. That can leave one cell's modulus a fifth too high. The moduli are Voigt's averages, an upper bound. Neighbours are counted within 1.32 times the cation's usual distance to its three nearest anions, and their means are over the cations. The mean bond length averages each kind of bond's median. The formation energy is from the elements' crystals and molecules, whose runs had their own cutoff and k-meshes, with no correction. The electrons' responses are plain r²SCAN's. The spectrum is of independent electrons on a finer mesh, with the empty bands raised by HSE06's shift. Tauc's line is fitted where α is 30,000 to 200,000 per cm, and no gap is given where it ends well below the cells' lowest transitions. The index is at 633 nm, from ε∞ in a finite field, with that spectrum's dispersion.", "check_against_measurements": {"summary": "Against measurements on dense films and bulk glasses of oxides and oxynitrides, this method's mean error, and its root-mean-square error in a change, were: density 1% low and 5% (45 cases); Young's modulus 18% low and 21% (29 cases); index 1% high and 3% (34 cases); dielectric constant κ 3% low and 37% (76 cases); Tauc gap 13% low and 23% (31 cases, and 1 with no value). Over amorphous materials of all sorts, they were 1% high and 2% for 50 bond lengths, and 1% high and 13% for 53 coordination numbers. No formation energy or thermal conductivity was compared.", "properties": {"density": {"bar": "met", "least_change_taken_as_resolved": "12%"}, "Young's modulus": {"bar": "missed, with an error in a change of 21% (23% among films), against a bar of 11% and 64% for predicting no change", "least_change_taken_as_resolved": "26%"}, "refractive index": {"bar": "missed, with an error in a change of 4.1% among films, against a bar of 3.5% and 19% for predicting no change", "least_change_taken_as_resolved": "7%"}, "dielectric constant κ": {"bar": "missed, with an error in a change of 37% (45% among films), against a bar of 15% and 90% for predicting no change", "least_change_taken_as_resolved": "57%"}, "Tauc gap": {"bar": "missed, with an error in a change of 23%, against a bar of 9% and 39% for predicting no change", "least_change_taken_as_resolved": "26%"}, "mean bond length": {"bar": "missed, with an error in a change of 2.7% among films, against a bar of 2% and 22% for predicting no change", "least_change_taken_as_resolved": "4%"}, "mean coordination number": {"bar": "missed, with an error in a change of 13% (15% among films), against a bar of 10% and 69% for predicting no change", "least_change_taken_as_resolved": "17%"}}}, "atoms_in_the_cell": {"Al": 8, "Hf": 18, "O": 64, "Zr": 8}, "density_g_per_cm3": 7.362, "youngs_modulus_gpa": 170.55, "mean_coordination": 6.118, "mean_bond_length_angstrom": 2.07, "formation_energy_ev_per_atom": -3.581, "static_dielectric_constant": 16.879, "refractive_index": 2.05, "tauc_gap_ev": 5.136, "bulk_modulus_gpa": 148.198, "shear_modulus_gpa": 65.185, "electronic_dielectric_constant": 4.083, "hse06_gap_between_levels_at_gamma_ev": 5.004, "failures": [], "structure_from_the_learned_potential": {"cubic_cell_side_angstrom": 10.549, "positions_angstrom": {"Al": [[4.0, 7.265, 0.689], [10.506, 3.675, 9.636], [4.946, 6.533, 4.232], [7.882, 9.976, 8.965], [9.361, 6.833, 3.63], [9.678, 8.953, 6.823], [5.547, 8.931, 3.208], [4.032, 0.844, 3.072]], "Hf": [[2.502, 0.419, 6.28], [7.084, 4.364, 9.492], [3.513, 4.005, 10.275], [4.097, 6.096, 7.347], [6.995, 4.433, 5.132], [5.453, 1.817, 7.994], [6.444, 5.893, 1.633], [6.492, 9.408, 6.107], [2.191, 9.389, 1.648], [0.454, 9.923, 9.447], [8.537, 9.579, 1.387], [1.198, 2.154, 1.771], [1.669, 7.941, 5.087], [10.261, 2.991, 4.679], [7.134, 1.535, 3.523], [5.622, 0.005, 0.539], [6.802, 7.228, 8.613], [9.962, 10.228, 4.156]], "O": [[5.088, 7.338, 2.31], [8.363, 3.285, 3.488], [7.983, 8.554, 7.629], [4.595, 5.532, 0.63], [9.127, 9.131, 10.112], [7.488, 0.431, 10.517], [3.357, 4.194, 3.753], [8.69, 3.675, 6.114], [10.23, 2.706, 0.621], [1.083, 2.026, 6.054], [7.125, 6.6, 10.446], [8.6, 5.99, 2.208], [0.573, 6.547, 3.68], [3.063, 4.598, 6.418], [10.275, 7.425, 5.928], [3.162, 6.75, 4.292], [4.03, 9.122, 0.433], [8.508, 9.445, 5.456], [3.038, 9.285, 5.492], [3.651, 7.406, 9.319], [0.676, 0.131, 0.83], [2.338, 7.203, 7.049], [6.224, 10.492, 4.372], [2.899, 5.168, 8.821], [0.404, 5.245, 8.467], [2.352, 3.874, 1.38], [6.2, 5.436, 3.531], [8.916, 1.366, 5.141], [0.523, 4.485, 5.841], [9.522, 0.041, 8.067], [8.051, 5.696, 7.958], [5.849, 8.023, 4.68], [3.493, 1.418, 4.625], [0.535, 9.85, 5.867], [5.874, 3.168, 6.563], [8.466, 5.936, 4.922], [4.597, 0.645, 9.511], [5.633, 5.54, 8.525], [3.987, 9.655, 2.921], [8.708, 0.584, 2.589], [2.214, 10.218, 8.278], [3.422, 2.2, 7.212], [1.416, 8.451, 10.408], [7.459, 2.681, 8.556], [4.743, 10.529, 6.99], [2.851, 0.974, 1.76], [9.055, 4.565, 10.183], [0.323, 3.952, 2.909], [5.562, 1.27, 2.16], [7.083, 0.454, 7.559], [5.176, 3.158, 9.59], [6.217, 9.096, 9.45], [7.01, 4.022, 1.034], [1.177, 9.224, 3.371], [9.214, 8.539, 3.006], [5.297, 7.957, 7.302], [2.495, 7.067, 1.601], [0.491, 1.427, 3.517], [10.217, 2.746, 8.182], [5.917, 2.947, 4.186], [0.131, 8.258, 8.228], [1.749, 3.075, 9.534], [5.304, 5.55, 5.737], [6.653, 9.245, 1.838]], "Zr": [[1.544, 6.97, 8.884], [8.743, 1.832, 7.236], [1.669, 3.503, 7.433], [2.094, 5.46, 2.89], [4.138, 9.348, 8.646], [9.025, 4.09, 1.665], [9.637, 5.642, 6.684], [4.126, 3.26, 5.31]]}}, "structure_relaxed_by_dft": {"cubic_cell_side_angstrom": 10.534, "positions_angstrom": {"Al": [[3.989, 7.249, 0.684], [10.476, 3.646, 9.622], [4.94, 6.51, 4.213], [7.869, 9.957, 8.953], [9.35, 6.834, 3.632], [9.664, 8.95, 6.812], [5.544, 8.922, 3.216], [4.045, 0.851, 3.072]], "Hf": [[2.495, 0.415, 6.255], [7.053, 4.36, 9.484], [3.506, 4.005, 10.259], [4.083, 6.092, 7.328], [6.993, 4.433, 5.138], [5.439, 1.815, 7.991], [6.439, 5.896, 1.642], [6.466, 9.392, 6.096], [2.193, 9.381, 1.649], [0.456, 9.916, 9.423], [8.528, 9.563, 1.376], [1.196, 2.149, 1.769], [1.668, 7.921, 5.087], [10.246, 3.0, 4.669], [7.146, 1.537, 3.526], [5.613, 10.525, 0.543], [6.788, 7.216, 8.592], [9.947, 10.214, 4.149]], "O": [[5.066, 7.321, 2.317], [8.362, 3.294, 3.487], [7.976, 8.54, 7.615], [4.59, 5.522, 0.622], [9.125, 9.119, 10.087], [7.484, 0.422, 10.503], [3.379, 4.183, 3.733], [8.692, 3.677, 6.114], [10.201, 2.693, 0.625], [1.073, 2.019, 6.039], [7.113, 6.569, 10.416], [8.579, 6.004, 2.205], [0.572, 6.544, 3.672], [3.057, 4.589, 6.409], [10.251, 7.429, 5.902], [3.16, 6.733, 4.291], [4.024, 9.1, 0.418], [8.495, 9.447, 5.45], [3.044, 9.267, 5.472], [3.644, 7.387, 9.305], [0.694, 0.152, 0.818], [2.326, 7.201, 7.042], [6.205, 10.469, 4.357], [2.884, 5.16, 8.801], [0.388, 5.231, 8.464], [2.327, 3.891, 1.366], [6.206, 5.422, 3.532], [8.877, 1.375, 5.117], [0.529, 4.489, 5.833], [9.509, 0.034, 8.043], [8.022, 5.676, 7.935], [5.846, 7.997, 4.678], [3.496, 1.412, 4.623], [0.542, 9.839, 5.861], [5.876, 3.168, 6.566], [8.465, 5.93, 4.919], [4.594, 0.644, 9.501], [5.61, 5.53, 8.509], [3.988, 9.647, 2.9], [8.702, 0.582, 2.579], [2.212, 10.203, 8.257], [3.418, 2.193, 7.204], [1.411, 8.446, 10.394], [7.447, 2.668, 8.556], [4.739, 10.511, 6.978], [2.86, 0.991, 1.764], [9.036, 4.555, 10.17], [0.329, 3.953, 2.907], [5.573, 1.26, 2.161], [7.068, 0.448, 7.55], [5.165, 3.155, 9.578], [6.213, 9.081, 9.44], [6.993, 4.026, 1.044], [1.176, 9.215, 3.366], [9.196, 8.532, 3.009], [5.28, 7.945, 7.291], [2.483, 7.055, 1.595], [0.485, 1.429, 3.512], [10.195, 2.73, 8.164], [5.923, 2.935, 4.198], [0.132, 8.244, 8.209], [1.738, 3.064, 9.524], [5.294, 5.536, 5.727], [6.648, 9.205, 1.836]], "Zr": [[1.536, 6.96, 8.889], [8.711, 1.826, 7.217], [1.666, 3.484, 7.424], [2.09, 5.447, 2.883], [4.121, 9.334, 8.631], [9.014, 4.097, 1.664], [9.629, 5.642, 6.691], [4.129, 3.259, 5.304]]}}, "run_times": ["melt and quench on the learned potential PET-MAD-S 1.6 (with VASP's single points, to correct its pressure), 6 runs (98 to 103 atoms): 6,164 to 8,013 s each on 4 vCPUs (AMD EPYC).", "r²SCAN+rVV10 relaxation in VASP, 6 runs (98 to 103 atoms): 296 to 841 s each on 16 vCPUs (AMD EPYC, Intel Xeon).", "r²SCAN response to a field in VASP, 4 runs (98 to 101 atoms): 736 to 2,534 s each on 16 vCPUs (AMD EPYC, Intel Xeon).", "r²SCAN+rVV10 force constants in VASP, 4 runs (98 to 101 atoms): 686 to 895 s each on 16 vCPUs (AMD EPYC).", "r²SCAN+rVV10 elastic constants in VASP, 6 runs (98 to 103 atoms): 698 to 1,223 s each on 16 vCPUs (AMD EPYC, Intel Xeon).", "HSE06 levels in VASP, 4 runs (98 to 101 atoms): 194 to 295 s each on 16 vCPUs (AMD EPYC, Intel Xeon).", "r²SCAN optical spectrum in VASP, 4 runs (98 to 101 atoms): 548 to 759 s each on 16 vCPUs (AMD EPYC)."]}